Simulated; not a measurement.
{"formula": "LiCr2TiSe6", "space_group": "P-3m1", "property": "relaxed structure and formation energy", "method": {"name": "r²SCAN+rVV10", "program": "dft", "known_error": "On layered crystals in our tests, it missed measured formation enthalpies by 0.08 eV per atom and volumes by 1.9% on average. Its competing phases and elements may have used any of our builds. Put on one zero, their energies agreed within 0.13 meV per atom in nine of ten, but about one magnetic run in fifty ended in another state."}, "notes": ["A learned potential took the relaxation's first steps, and DFT finished it. No distortion of lower symmetry was looked for, except any that an order of spins or orbitals brings, so the crystal may be unstable against one.", "The hull is built from a list of measured and predicted phases of these elements, in the same method. Most of those were relaxed by a learned potential and then loosely by DFT, which in a few left the potential's cell as it was.", "In our tests the cohesive energies of 22 transition metals missed by 0.4 eV per atom on average, and a compound carries its elements' errors in proportion.", "The states at the Fermi level are averaged over about 0.1 eV.", "A label such as Se1 counts that element's sites, in the structure's order.", "Our list of phases has no other structure of this formula, so none was compared.", "Without a U, r²SCAN+rVV10 can turn an insulating sulfide or selenide with moments into a metal, as r²SCAN did GaV₄S₈ in our tests, though most such metals had no gap in HSE06 either.", "r²SCAN+rVV10 can give a metal moments that are too large, or that the real one lacks, and can choose the wrong order."], "caution": "Some of these results are doubtful; see the notes after them.", "values": {"formation_energy_eV_per_atom": -1.025, "energy_above_hull_meV_per_atom": 22, "cohesive_energy_eV_per_atom": 4.05, "band_gap_eV": 0.0, "states_at_fermi_level_per_eV_per_atom": 0.3, "unenhanced_sommerfeld_coefficient_mJ_per_K2_per_mol_of_atoms": 0.7, "density_g_per_cm3": 5.26, "volume_Å3_per_atom": 19.97, "magnetic_order": "antiferromagnetic", "kind_of_order_is_decided_in_this_method": false, "net_moment_μB_per_formula_unit": 0.0, "dimensions_of_bonding": 2, "is_polar": false, "nearest_neighbours_Å": {"Cr–Se": 2.48, "Ti–Se": 2.56, "Li–Se": 2.69}, "neighbours": {"Li": "6 Se at 2.69 Å [LiSe₆ octahedron, angles 83 to 97°]", "Cr": "6 Se (3 at 2.48 and 3 at 2.55 Å) [CrSe₆ octahedron]", "Ti": "6 Se at 2.56 Å [TiSe₆ octahedron]", "Se1": "3 Cr at 2.55 Å and 3 Li at 2.69 Å", "Se2": "3 Ti at 2.56 Å", "Se3": "3 Cr at 2.48 Å"}, "shortest_distances_of_other_pairs_Å": {"Li–Cr": 3.21, "Li–Li": 3.58, "Cr–Cr": 3.58, "Ti–Ti": 3.58}, "lowest_mixture_of_other_formulas": [{"formula": "LiCrSe2", "space_group": "P-3m1", "share_of_atoms": 0.4, "formation_energy_eV_per_atom": -1.119, "structure_is_by_analogy": true}, {"formula": "TiSe2", "space_group": "P-3m1", "share_of_atoms": 0.3, "formation_energy_eV_per_atom": -1.304, "structure_is_from": "the Materials Project"}, {"formula": "Cr2Se3", "space_group": "R-3", "share_of_atoms": 0.25, "formation_energy_eV_per_atom": -0.834, "structure_is_from": "the Materials Project"}, {"formula": "Se", "share_of_atoms": 0.05}], "energy_above_that_mixture_meV_per_atom": 22}, "structure": {"cell": {"a": 3.583, "c": 17.958}, "sites": [["Li", "1a", 0, 0, 0], ["Cr", "2c", 0, 0, 0.1786], ["Ti", "1b", 0, 0, 0.5], ["Se", "2d", "1/3", "2/3", 0.0958], ["Se", "2d", "1/3", "2/3", 0.4165], ["Se", "2d", "1/3", "2/3", 0.7448]], "relaxed_in": "r²SCAN+rVV10", "before_relaxation": {"source": "a calculated one, made by putting other elements into a structure from the Materials Project or the Crystallography Open Database and relaxing it with the learned potential PET-OMat", "space_group": "P-3m1", "cell": {"a": 3.574, "c": 22.066}, "sites": [["Li", "1a", 0, 0, 0], ["Cr", "2c", 0, 0, 0.1473], ["Ti", "1b", 0, 0, 0.5], ["Se", "2d", "1/3", "2/3", 0.0788], ["Se", "2d", "1/3", "2/3", 0.4302], ["Se", "2d", "1/3", "2/3", 0.7893]]}}, "notes_on_the_results": {"notes": ["The crystal's relaxation moved far from the starting structure.", "Through its 6 Se, Li shares faces with 2 Cr, edges with 6 Li, and corners with 12 Cr. Through its 6 Se, Cr shares a face with 1 Li, edges with 6 Cr, and corners with 6 Li. Through its 6 Se, Ti shares edges with 6 Ti.", "The strongest bonds, judged by their lengths, form layers, and the shortest contact between those is Se–Se at 3.56 Å.", "The formation energy is relative to bcc Li, antiferromagnetic bcc Cr, ω-Ti (lower in r²SCAN+rVV10 than its usual form) and trigonal Se.", "The magnetic order is undecided, since the lowest states are too close to rank with confidence.", "Its electrons could fill whole bands, but these overlap the next by at least 1.25 eV."]}, "run_times": {"relaxation_and_ground_state": ["r²SCAN+rVV10 single point, 4 runs (10 atoms): from 15 s (200 k-points, spin-polarised, light settings) to 31 s (98 k-points, spin-polarised) on 4 vCPUs (Intel Xeon), summing to 83 s.", "r²SCAN+rVV10 single point, 14 runs (spin-polarised, light settings): from 5 s (10 atoms, 288 k-points) to 2.0 min (40 atoms, 72 k-points) on 16 vCPUs, summing to 6.8 min.", "r²SCAN+rVV10 relaxation, 5 runs (spin-polarised): from 10 s (10 atoms, 242 k-points, 6 steps) to 82 s (20 atoms, 392 k-points, 6 steps) on 16 vCPUs, summing to 2.4 min.", "r²SCAN+rVV10 single point with band energies (20 atoms, 392 k-points, bands at 74 k-points, spin-polarised): 53 s on 16 vCPUs (Intel Xeon).", "Together these used 2.8 vCPU-hours."]}}